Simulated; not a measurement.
{"formula": "MgCdS2", "space_group": "Cm", "property": "Seebeck coefficient against doping and temperature", "of": {"carriers": "holes"}, "method": {"name": "Boltzmann equation at a constant relaxation time, on HSE06's bands with spin–orbit coupling, as our own script fitted them to its levels and r²SCAN's", "program": "The DFT code and BoltzTraP2 26.3.1", "known_error": "In our only tests with gaps over 1 eV in r²SCAN, on three oxides and TiCoSb, whose gaps reach 2.2 eV, it fell short of all 14 measured coefficients, typically by a third."}, "notes": ["BoltzTraP2 interpolated the bands from 299 k-points that symmetry leaves distinct, and misses further points near the edges by about 1 meV.", "Each mass is that of one parabolic band with as many holes and the same conductivity or Seebeck coefficient.", "The values without an axis are for grains of all orientations side by side. In so low a symmetry the axes are the conductivity's principal ones, which are found anew at each doping and temperature.", "While one sign of carrier conducts, the coefficient depends on how the relaxation time changes with energy, and not on its length. The second set of values has scattering in proportion to the density of states, which in doped crystals missed measurements by more, nearly always falling short, and sometimes had the wrong sign.", "Doping only moves the Fermi level in the static crystal's bands, which is crude at 10²¹ per cm³. Phonon drag and polarons are left out, and whether the crystal can be so doped or so heated isn't calculated.", "The remaining notes are on the crystal's structure and ground state.", "The gap in r²SCAN is typically 20 to 30% too narrow, by our tests."], "caution": "Some of these results are doubtful; see the notes after them.", "values": {"net_doping_per_cm3": [1e+18, 1e+19, 1e+20, 1e+21], "seebeck_coefficient_microvolt_per_K": {"300 K": [554, 359, 189, 88], "600 K": [696, 498, 308, 147], "900 K": [765, 567, 371, 190]}, "seebeck_coefficient_with_scattering_by_density_of_states_microvolt_per_K": {"300 K": [460, 266, 97, 34], "600 K": [586, 389, 202, 80], "900 K": [668, 470, 278, 123]}, "seebeck_coefficient_by_axis_microvolt_per_K": {"best conducting": {"300 K": [539, 344, 172, 81], "600 K": [676, 479, 289, 136], "900 K": [748, 550, 355, 178]}, "second": {"300 K": [569, 374, 201, 84], "600 K": [698, 501, 308, 154], "900 K": [769, 571, 378, 218]}, "third": {"300 K": [644, 449, 273, 114], "600 K": [768, 570, 373, 166], "900 K": [805, 607, 405, 186]}}, "conductivity_over_relaxation_time_1e18_per_ohm_m_s": {"300 K": [0.028, 0.27, 2.5, 19], "600 K": [0.021, 0.21, 2.0, 18], "900 K": [0.018, 0.18, 1.8, 16]}, "conductivity_over_relaxation_time_by_axis_1e18_per_ohm_m_s": {"best conducting": {"300 K": [0.059, 0.58, 5.0, 31], "600 K": [0.038, 0.38, 3.6, 29], "900 K": [0.03, 0.3, 3.0, 26]}, "second": {"300 K": [0.018, 0.18, 1.7, 14], "600 K": [0.015, 0.15, 1.4, 13], "900 K": [0.013, 0.13, 1.2, 12]}, "third": {"300 K": [0.0064, 0.065, 0.74, 12], "600 K": [0.0099, 0.099, 1.0, 12], "900 K": [0.011, 0.11, 1.1, 11]}}, "fermi_level_below_the_valence_band_top_eV": {"300 K": [-0.1, -0.04, 0.03, 0.15], "600 K": [-0.27, -0.15, -0.03, 0.13], "900 K": [-0.48, -0.3, -0.12, 0.09]}, "conductivity_mass_in_electron_masses": {"300 K": [1.0, 1.0, 1.1, 1.5], "600 K": [1.3, 1.3, 1.4, 1.6], "900 K": [1.6, 1.6, 1.6, 1.7]}, "seebeck_mass_in_electron_masses": {"300 K": [1.6, 1.6, 1.9, 3.1], "600 K": [2.4, 2.4, 2.5, 3.0], "900 K": [2.7, 2.7, 2.8, 2.9]}, "highest_power_factor_over_relaxation_time_1e10_W_per_m_K2_s": {"300 K": 15, "600 K": 38, "900 K": 59}, "doping_at_that_power_factor_per_cm3": {"300 K": 1e+21, "600 K": 1e+21, "900 K": 1e+21}, "seebeck_coefficient_at_that_power_factor_microvolt_per_K": {"300 K": 90, "600 K": 147, "900 K": 190}, "with_a_coefficient_of_at_least_100_microvolt_per_K": {"highest_power_factor_over_relaxation_time_1e10_W_per_m_K2_s": {"300 K": 15}, "doping_at_that_power_factor_per_cm3": {"300 K": 7e+20}, "seebeck_coefficient_at_that_power_factor_microvolt_per_K": {"300 K": 100}}, "gap_of_these_bands_eV": 3.12}, "structure": {"cell": {"a": 13.527, "b": 4.083, "c": 7.053, "beta": 100.11}, "sites": [["Mg", "2a", 0, 0, 0], ["Mg", "2a", 0.2528, 0, 0.754], ["Cd", "2a", 0.5027, 0, 0.5044], ["Cd", "2a", 0.7496, 0, 0.2451], ["S", "2a", 0.0692, 0, 0.7013], ["S", "2a", 0.3116, 0, 0.4454], ["S", "2a", 0.5583, 0, 0.178], ["S", "2a", 0.816, 0, 0.9287]], "relaxed_in": "r²SCAN", "starting_structure": "a calculated one from the Alexandria database"}, "ground_state": {"method": "r²SCAN", "program": "dft", "energy_above_hull_meV_per_atom": 17, "magnetic_order": "none"}, "notes_on_the_results": {"notes": ["The bands are r²SCAN's, corrected by a fit to HSE06's own levels at 55 k-points. Near the edges the fit misses a point that is left out of it by about 1 meV, on average.", "The bands have a gap of 3.12 eV, against a gap of 2.60 eV in r²SCAN with spin–orbit coupling.", "Within 0.3 eV of their top, the valence bands have maxima at Γ (one valley), at Γ (one valley, 0.08 eV lower) and at Γ (one valley, 0.15 eV lower).", "The highest power factor is sought among the dopings of 10¹⁷ to 10²¹ per cm³ that give the coefficient the carriers' own sign, and leave the Fermi level within 0.5 eV of the gap. At 600 and 900 K it is still rising at one of those limits. At 300 K its coefficient is under 100 μV/K in size, so the carriers' own conduction of heat would leave a poor thermoelectric."]}, "run_times": {"this_property": ["r²SCAN+SOC single point with band energies, 4 runs (8 atoms, 60 k-points): from 9 s (bands at 7 k-points) to 40 s (bands at 113 k-points) on 16 vCPUs (AMD EPYC), summing to 95 s.", "Gaussian-process model of a hybrid's correction to the bands, 3 runs: 2 to 3 s each on 4 vCPUs (AMD EPYC), summing to 7 s.", "HSE06+SOC single point with band energies, 2 runs (8 atoms, 16 k-points, light settings): 1.7 min (bands at 20 k-points) and 2.0 min (bands at 28 k-points) on 16 vCPUs (AMD EPYC).", "BoltzTraP2, band interpolation and Boltzmann transport (8 atoms, 16 bands, 299 irreducible k-points): 9 s on 4 vCPUs (AMD EPYC).", "BoltzTraP2, band interpolation and search for valleys (8 atoms, 16 bands, 299 irreducible k-points): 4 s on 4 vCPUs (AMD EPYC).", "Together these used 86 vCPU-minutes."]}}